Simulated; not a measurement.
{"material": "amorphous SiO₂/largely crystalline HfO₂ with an oxide layer of Pm, at 3.6×10¹⁴ cations/cm²", "family": "thinner and thicker dipole layers between amorphous silica and largely crystalline hafnia", "design": {"dopant": "Pm", "codopant": null, "share": 50, "cations": 4}, "added_cations_1e14_per_cm2": {"Pm": 3.63}, "method": "Learned potentials made this structure. NEP89 quenched the two films, and PET-MAD relaxed them, and then, with every mass set to 25 u, melted the middle of the stack at 5000 K, held it at 3200 K for 4.5 ps, cooled it to 1400 K in 9 ps and then to 100 K, and relaxed it. r²SCAN in our DFT code at 500 eV (PAW, Γ point, dipole correction) then relaxed it for up to 12 steps, towards 0.12 eV/Å. Atoms tagged 0 stayed where the potentials put them, and those tagged 2 moved as one body. The undoped stacks' and crystalline oxides' values were calculated beforehand in our DFT code, with the same PAW files. A threshold shift is the vacuum step of a blank, which is the same stack with a layer of HfO₂, less this stack's. The learned potential is poor for open 4f shells, so it melted La in place of Pm, and only the DFT relaxation tells the two apart. There Pm is trivalent, with its 4f electrons held in the core, so their levels are left out of the gap. The blank's layer has as many cations as this one. What HSE06 adds to the blank is taken from a blank with eight. No cell was tested for whether bonds still join the silica to the hafnia.", "check_against_measurements": "At this dose the method failed its check. With La, Al and Y, mean shifts from the blank were 0.165 V off, where predicting no shift gives 0.166, though the three came out in the measured order. From the stack with no layer, which wasn't the check's zero, they were 0.05 V off. The measured values were interpolated or scaled from other doses, and the other elements and quantities are unchecked at this one. No measured shift was compared for Pm.", "limits": "There is no silicon channel, gate metal or fixed charge, and the layer was put at the interface by hand. The potentials have no explicit long-range electrostatics. PET-MAD's energies favour large dipoles more than r²SCAN's do, so it probably exaggerates differences between layers. The slab's free faces can set its gap. The melt's height is fixed by an assumed volume for each oxide, which the added thickness mostly repeats.", "note": "This is one small glass. Its step scatters from glass to glass by 0.6 to 1.2 V, depending on the layer, so only the mean of many is a prediction. A state's shares are as our DFT code divides it among the atoms, and another division would give other shares.", "caution": "Some of these results are doubtful; see the notes after them.", "zero_of_the_shifts": "The blank only adds HfO₂ to HfO₂, which should shift nothing, yet its vacuum step lies 0.21 ± 0.05 V from that of the stack with no layer, for an unknown cause. So the zero of these shifts is unsure by about that much, and those from the blank were mostly more negative than the measured ones.", "threshold_shift_of_all_cells_V": {"mean": -0.421, "standard_error": 0.082, "cells": 128, "mean_from_the_stack_with_no_layer": -0.207}, "r2SCAN": {"vacuum_step_hafnia_less_silica_eV": -0.023, "slab_gap_eV": 4.144, "highest_filled_state_shares": {"O": 0.95, "Si": 0.0, "Hf": 0.04, "Pm": 0.0}, "lowest_empty_state_shares": {"O": 0.7, "Si": 0.23, "Hf": 0.02, "Pm": 0.04}, "threshold_shift_V": -0.269, "largest_force_left_eV_per_angstrom": 1.026, "dopants": {"Pm": {"effective_coordination_number": 5.21, "oxygen_bond_angstrom": 2.362, "share_of_its_oxygens_on_Si": 0.5, "share_of_its_oxygens_on_Hf": 0.7}}, "Si_O_Si_bridges": 41, "oxygens_on_one_Si": 13, "O_O_bonds": 0}, "structure_from_the_learned_potentials": {"cell_angstrom": [10.5, 10.5, 28.0], "elements": "O O O O Si O O Si O Si O Si O O O O O Si Si O O Si Si Si O Si O O O Si O O O Si Si O O O Si O Si O O Si O Si O O Si O O O O O Si O O O O O O Si O Si Si O O O Si O O Si O O Hf O O O O O Hf O Hf Hf O O O Hf Hf O Hf Hf O O Hf Hf O O O O O O O O O Hf O O Hf Hf O O O O O O O Hf O O O Hf Hf Hf O Hf Hf O O O Hf O O O Hf O O O Hf O Hf O Hf O O Pm Pm O Pm Pm O O O O", "tags": "1110101011001110101010100111111101010000011100000000000110011100111100011122121222121121222221111111221212212122121121211121112222122112211121221111111111", "positions_angstrom": [[3.114, 0.579, 15.353], [7.645, 8.104, 9.871], [10.432, 10.362, 10.956], [5.884, 2.443, 5.612], [10.443, 8.861, 11.568], [0.564, 1.267, 5.527], [5.458, 10.222, 14.216], [8.22, 1.629, 8.412], [8.994, 5.986, 9.334], [4.76, 5.151, 10.241], [4.979, 0.571, 7.377], [3.121, 4.092, 7.795], [4.178, 10.469, 11.77], [1.165, 6.091, 8.972], [6.331, 3.872, 13.128], [8.508, 2.124, 5.372], [6.284, 8.9, 12.015], [9.2, 8.319, 5.989], [1.525, 7.684, 8.99], [8.0, 7.351, 5.383], [5.603, 1.03, 9.916], [5.835, 0.018, 8.63], [10.442, 6.12, 10.063], [1.862, 1.843, 8.889], [3.276, 1.653, 5.743], [4.368, 7.811, 9.162], [8.578, 1.826, 9.984], [3.539, 4.84, 9.189], [8.936, 8.596, 12.058], [1.964, 1.708, 15.464], [6.105, 4.331, 10.191], [0.075, 5.451, 11.452], [7.012, 6.582, 7.66], [9.977, 1.403, 10.78], [3.934, 6.487, 6.282], [2.864, 8.174, 9.727], [9.583, 1.3, 7.609], [5.411, 6.386, 5.588], [4.66, 1.943, 6.562], [0.157, 7.94, 5.34], [6.974, 6.236, 6.059], [0.224, 7.927, 10.094], [3.094, 1.646, 9.916], [5.013, 9.533, 12.802], [1.915, 0.639, 7.798], [9.534, 1.0, 6.005], [1.792, 3.168, 7.927], [2.84, 7.321, 5.423], [8.152, 7.243, 8.62], [7.395, 0.229, 8.224], [2.162, 9.77, 5.537], [4.149, 7.168, 7.723], [7.429, 4.682, 5.741], [3.195, 5.057, 6.507], [1.643, 8.293, 5.92], [4.418, 2.502, 12.046], [5.042, 6.77, 10.151], [9.048, 9.944, 5.738], [7.467, 2.858, 7.654], [7.478, 6.478, 12.078], [4.099, 5.053, 11.76], [4.339, 1.341, 10.919], [4.41, 3.12, 7.651], [1.981, 0.748, 6.152], [4.764, 3.925, 12.813], [0.602, 2.06, 9.857], [5.315, 9.073, 8.998], [4.012, 4.519, 14.147], [7.337, 3.072, 6.046], [9.196, 7.953, 7.592], [1.437, 8.235, 7.517], [7.513, 7.961, 11.531], [3.918, 8.474, 13.42], [0.403, 8.357, 18.957], [2.145, 0.451, 22.232], [0.393, 6.849, 22.656], [5.902, 1.504, 17.98], [2.149, 9.698, 20.648], [1.909, 2.527, 16.887], [5.646, 9.705, 20.644], [9.144, 0.452, 22.23], [5.646, 7.178, 20.845], [2.065, 9.712, 18.569], [5.645, 0.455, 22.229], [5.713, 3.586, 16.319], [5.428, 9.192, 16.833], [5.645, 1.928, 20.839], [9.186, 9.4, 18.335], [7.397, 8.292, 21.128], [7.396, 4.409, 22.601], [5.645, 5.704, 22.233], [0.397, 3.037, 21.13], [3.897, 4.408, 22.605], [0.271, 3.052, 18.96], [5.752, 3.673, 18.337], [9.96, 1.776, 17.14], [3.074, 5.128, 17.012], [3.858, 8.584, 19.063], [0.437, 1.048, 15.504], [3.471, 0.573, 18.455], [0.396, 4.407, 22.601], [9.146, 7.173, 20.835], [0.365, 0.288, 18.208], [7.399, 6.852, 22.655], [6.494, 6.588, 15.507], [7.396, 3.041, 21.127], [2.146, 7.17, 20.842], [8.59, 8.334, 16.74], [3.894, 8.29, 21.132], [9.359, 4.643, 18.526], [7.396, 9.659, 22.603], [0.394, 9.657, 22.599], [7.277, 8.665, 18.983], [2.146, 1.92, 20.84], [3.892, 3.307, 19.03], [0.785, 5.556, 18.135], [3.894, 6.85, 22.66], [5.195, 10.216, 18.647], [9.147, 1.923, 20.841], [9.334, 4.39, 13.795], [5.59, 5.746, 17.825], [10.101, 2.623, 14.074], [3.895, 3.041, 21.13], [4.871, 5.382, 15.834], [3.546, 7.057, 15.459], [2.102, 3.896, 18.335], [2.145, 5.701, 22.234], [5.645, 4.456, 20.646], [3.895, 1.6, 22.656], [3.897, 9.658, 22.605], [3.92, 9.192, 15.426], [7.394, 1.602, 22.654], [9.143, 9.701, 20.645], [2.28, 8.782, 16.757], [6.819, 7.398, 17.388], [9.146, 4.45, 20.644], [0.396, 1.598, 22.659], [8.283, 6.032, 17.688], [1.866, 6.759, 16.802], [0.828, 6.48, 15.198], [9.145, 5.703, 22.227], [9.56, 3.783, 16.726], [0.396, 8.286, 21.127], [2.148, 4.449, 20.649], [8.632, 1.892, 15.187], [6.581, 1.352, 15.776], [8.931, 5.998, 15.275], [8.42, 0.609, 17.538], [7.97, 4.327, 11.606], [2.347, 6.547, 13.273], [9.727, 2.094, 12.197], [1.644, 2.746, 14.24], [7.622, 3.459, 18.976], [1.064, 8.34, 12.538]]}, "structure_after_r2SCAN": {"cell_angstrom": [10.5, 10.5, 28.0], "elements": "O O O O Si O O Si O Si O Si O O O O O Si Si O O Si Si Si O Si O O O Si O O O Si Si O O O Si O Si O O Si O Si O O Si O O O O O Si O O O O O O Si O Si Si O O O Si O O Si O O Hf O O O O O Hf O Hf Hf O O O Hf Hf O Hf Hf O O Hf Hf O O O O O O O O O Hf O O Hf Hf O O O O O O O Hf O O O Hf Hf Hf O Hf Hf O O O Hf O O O Hf O O O Hf O Hf O Hf O O Pm Pm O Pm Pm O O O O", "tags": "1110101011001110101010100111111101010000011100000000000110011100111100011122121222121121222221111111221212212122121121211121112222122112211121221111111111", "positions_angstrom": [[2.724, 0.109, 14.92], [7.609, 8.053, 9.877], [10.262, 10.478, 11.052], [5.884, 2.443, 5.612], [10.368, 8.966, 11.612], [0.564, 1.267, 5.527], [5.224, 9.95, 14.024], [8.22, 1.629, 8.412], [9.018, 6.025, 9.388], [4.625, 5.152, 10.228], [4.979, 0.571, 7.377], [3.121, 4.092, 7.795], [4.093, 10.288, 11.581], [1.147, 6.17, 9.037], [5.805, 4.115, 13.239], [8.508, 2.124, 5.372], [6.188, 8.695, 11.916], [9.2, 8.319, 5.989], [1.508, 7.757, 9.014], [8.0, 7.351, 5.383], [5.624, 1.005, 9.927], [5.835, 0.018, 8.63], [10.437, 6.214, 10.131], [1.862, 1.843, 8.889], [3.276, 1.653, 5.743], [4.357, 7.819, 9.161], [8.559, 1.906, 9.952], [3.466, 4.9, 9.13], [8.868, 8.574, 12.07], [1.617, 1.267, 15.132], [5.927, 4.278, 10.262], [0.274, 5.716, 11.542], [7.012, 6.582, 7.66], [9.918, 1.551, 10.847], [3.934, 6.487, 6.282], [2.868, 8.228, 9.717], [9.583, 1.3, 7.609], [5.411, 6.386, 5.588], [4.66, 1.943, 6.562], [0.157, 7.94, 5.34], [6.974, 6.236, 6.059], [0.197, 8.034, 10.095], [3.128, 1.625, 9.838], [4.845, 9.273, 12.614], [1.915, 0.639, 7.798], [9.534, 1.0, 6.005], [1.792, 3.168, 7.927], [2.84, 7.321, 5.423], [8.152, 7.243, 8.62], [7.395, 0.229, 8.224], [2.162, 9.77, 5.537], [4.149, 7.168, 7.723], [7.429, 4.682, 5.741], [3.195, 5.057, 6.507], [1.643, 8.293, 5.92], [4.348, 2.357, 12.01], [4.992, 6.748, 10.156], [9.048, 9.944, 5.738], [7.467, 2.858, 7.654], [7.609, 6.38, 12.158], [3.764, 4.97, 11.618], [4.301, 1.22, 10.867], [4.41, 3.12, 7.651], [1.981, 0.748, 6.152], [4.32, 3.833, 12.7], [0.63, 2.06, 9.91], [5.33, 9.058, 8.964], [3.327, 4.23, 13.908], [7.337, 3.072, 6.046], [9.196, 7.953, 7.592], [1.437, 8.235, 7.517], [7.502, 7.844, 11.521], [3.765, 8.16, 13.105], [0.102, 7.844, 18.487], [1.83, -0.053, 21.792], [0.078, 6.345, 22.216], [5.57, 1.055, 17.637], [1.834, 9.193, 20.208], [1.796, 2.027, 16.564], [5.331, 9.201, 20.204], [8.829, -0.052, 21.79], [5.331, 6.674, 20.405], [1.747, 9.262, 18.166], [5.33, -0.05, 21.788], [5.318, 3.092, 15.886], [5.156, 8.772, 16.479], [5.33, 1.424, 20.398], [8.869, 8.914, 17.966], [7.081, 7.787, 20.688], [7.081, 3.905, 22.161], [5.33, 5.2, 21.793], [0.082, 2.533, 20.69], [3.582, 3.904, 22.164], [-0.05, 2.596, 18.543], [5.441, 3.174, 17.901], [9.626, 1.272, 16.965], [2.797, 4.739, 16.65], [3.532, 8.084, 18.612], [0.072, 0.681, 15.292], [3.16, 0.103, 18.113], [0.08, 3.903, 22.161], [8.831, 6.669, 20.395], [0.018, -0.176, 17.984], [7.084, 6.347, 22.215], [6.116, 6.345, 15.079], [7.081, 2.537, 20.687], [1.83, 6.666, 20.402], [8.238, 8.002, 16.284], [3.579, 7.785, 20.692], [9.091, 4.227, 17.967], [7.081, 9.155, 22.163], [0.079, 9.153, 22.158], [7.006, 8.114, 18.582], [1.83, 1.416, 20.4], [3.598, 2.851, 18.618], [0.491, 5.118, 17.772], [3.578, 6.346, 22.22], [4.869, 9.752, 18.267], [8.832, 1.419, 20.4], [8.775, 4.325, 13.736], [5.339, 5.269, 17.381], [9.714, 2.65, 14.217], [3.58, 2.536, 20.69], [4.61, 4.954, 15.398], [3.263, 6.689, 15.156], [1.827, 3.454, 17.914], [1.83, 5.196, 21.793], [5.33, 3.952, 20.206], [3.58, 1.096, 22.216], [3.582, 9.154, 22.165], [3.607, 8.789, 15.123], [7.079, 1.098, 22.213], [8.828, 9.197, 20.205], [1.939, 8.391, 16.353], [6.47, 6.915, 16.999], [8.831, 3.946, 20.204], [0.08, 1.094, 22.219], [8.07, 5.564, 16.914], [1.561, 6.354, 16.476], [0.492, 6.214, 14.858], [8.83, 5.199, 21.787], [9.562, 3.209, 16.25], [0.081, 7.782, 20.687], [1.833, 3.945, 20.209], [8.207, 1.485, 14.792], [6.288, 0.871, 15.52], [8.566, 6.453, 14.595], [8.051, 0.116, 17.216], [7.59, 4.125, 11.816], [2.013, 6.415, 13.073], [9.508, 2.354, 12.153], [1.254, 2.386, 14.008], [7.361, 3.019, 18.446], [0.979, 8.432, 12.568]]}, "notes_on_the_results": {"known_limit": "Where our DFT code holds a lanthanide's 4f shell in the core, it uses pslibrary's PAW files with an added f projector. That projector was set by agreement with VASP, so a repeat in VASP isn't wholly independent. "}, "run_times": ["melt and quench of 2 cells with the learned potential PET-MAD, 64 runs (154 atoms): 2,827 to 5,290 s each on 4 vCPUs (AMD EPYC).", "r²SCAN relaxation in our DFT code, 128 runs (154 atoms): 116 to 854 s each on 16 vCPUs (AMD EPYC, Intel Xeon).", "HSE06 single point in our DFT code, 4 runs (154 atoms): 492 to 603 s each on 16 vCPUs (AMD EPYC)."]}